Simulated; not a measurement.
{"formula": "C20H24Cd2Cl4N2O4", "space_group": "P-1", "property": "refractive index and optical absorption", "method": {"name": "r²SCAN+rVV10 by independent particles, moved to HSE06's gap, without excitons, local fields, phonons or spin–orbit coupling", "program": "dft", "known_error": "In our tests on 54 crystals with direct gaps over 1.2 eV, it missed the refractive index measured below the gap by 3% on average, while Abbe numbers were about a quarter too high, and absorption near the edge was often only half the measured."}, "notes": ["Local fields would lower the index and the absorption most for light polarised perpendicular to its layers. In our tests on four layered semiconductors, that index less the one within the layers was 0.2 to 0.6 too high, so a large birefringence may be half the real one, and a small one many times too small or of the wrong sign.", "The onsets share the error of HSE06's gap. In our tests on 150 semiconductors to which it gave 1 to 4 eV, HSE06 missed the measured gap by 0.3 eV on average, and was up to about 1 eV too narrow in ionic ones.", "Coordinates of k are in the reciprocal axes of the conventional cell.", "The remaining notes are on the crystal's structure and ground state.", "The gap in r²SCAN+rVV10 is typically 20 to 30% too narrow, by our tests."], "values": {"refractive_index_at_long_wavelengths": 1.8, "electronic_permittivity": 3.23, "refractive_index_at_589_nm": 1.88, "refractive_index_at_589_nm_by_polarisation": {"at 22° from a": 1.66, "at 19° from c": 1.9, "at 46° from b": 2.05}, "birefringence_at_long_wavelengths": 0.304, "birefringence_at_589_nm": 0.392, "abbe_number": 9.1, "onset_of_direct_absorption_at_1_per_μm_eV": 2.92, "onset_above_band_gap_eV": 0.02, "onset_of_direct_absorption_at_10_per_μm_eV": 2.94, "direct_absorption_at_589_nm_per_μm": 0, "efficiency_of_an_ideal_solar_cell_0.5_μm_thick_by_direct_absorption_percent": 2.9}, "structure": {"cell": {"a": 7.155, "b": 8.092, "c": 11.297, "alpha": 106.05, "beta": 99.75, "gamma": 99.63}, "sites": [["N", "2i", 0.2198, 0.2459, 0.7738], ["H", "2i", 0.0245, 0.2192, 0.6049], ["H", "2i", 0.1088, 0.23, 0.8218], ["H", "2i", 0.0803, 0.0184, 0.6224], ["H", "2i", 0.1049, 0.4777, 0.1883], ["H", "2i", 0.1506, 0.4029, 0.3868], ["H", "2i", 0.2053, 0.5033, 0.7701], ["H", "2i", 0.2542, 0.1712, 0.5862], ["H", "2i", 0.3585, 0.4928, 0.908], ["H", "2i", 0.3246, 0.1854, 0.8061], ["H", "2i", 0.3501, 0.6262, 0.5873], ["H", "2i", 0.4357, 0.4486, 0.7633], ["H", "2i", 0.4524, 0.0805, 0.3016], ["Cd", "1a", 0, 0, 0], ["Cd", "1d", 0.5, 0, 0], ["C", "2i", 0.1386, 0.1573, 0.6365], ["C", "2i", 0.1896, 0.5778, 0.2748], ["C", "2i", 0.2173, 0.5348, 0.3891], ["C", "2i", 0.2517, 0.7863, 0.1516], ["C", "2i", 0.2736, 0.7415, 0.2724], ["C", "2i", 0.3107, 0.4359, 0.8057], ["C", "2i", 0.3272, 0.657, 0.4992], ["C", "2i", 0.3876, 0.8742, 0.3855], ["C", "2i", 0.4152, 0.8294, 0.5011], ["C", "2i", 0.4719, 0.0441, 0.3876], ["O", "2i", 0.0845, 0.7975, 0.1013], ["O", "2i", 0.4035, 0.8123, 0.1106], ["Cl", "2i", 0.1752, 0.8676, 0.8197], ["Cl", "2i", 0.3225, 0.2226, 0.1143]], "relaxed_in": "r²SCAN+rVV10", "starting_structure": "a measured one from the Crystallography Open Database"}, "ground_state": {"method": "r²SCAN+rVV10", "program": "dft", "energy_above_hull_meV_per_atom": 127, "magnetic_order": "none"}, "notes_on_the_results": {"notes": ["Every transition is moved up by 0.60 eV, which makes the least direct gap 2.92 eV, as in HSE06. The band gap in HSE06 is 2.89 eV, and without phonons nothing is absorbed between the two.", "The transition across r²SCAN+rVV10's least direct gap, at the zone-boundary point k = (0, 0.5, −0.5), is weak: its Kane energy 2|p|²/m is 0.41 eV, as a mean over polarisations. The first transition at that point whose mean Kane energy is 1 eV or more lies 1.32 eV higher. But absorption is strong just above that gap, so the transition across the least direct gap doesn't describe the edge.", "Some polarisation reaches 1 per μm at 2.92 eV, and each has done so by 5.10 eV. But they don't all reach it at once until 5.32 eV.", "Up to 10 eV, the mean ε₂, smoothed, has peaks of 1.5 at 3.0 eV, 6.9 at 4.3 eV, 1.6 at 5.6 eV and 1.9 at 8.7 eV.", "Sunlight (AM1.5G) offers 2.5 mA/cm² above the band gap of 2.89 eV, of which a film 500 nm thick on a mirror, with no reflection at its front, absorbs 1.2. With only the radiative loss of a perfect absorber with that gap, a film's efficiency would be 2.9%.", "The remaining notes are on the crystal's structure and ground state.", "Its volume ends 5% smaller than in the measured structure from which it began. The calculation leaves out thermal and zero-point expansion."]}, "run_times": {"this_property": ["HSE06 single point with band energies (56 atoms, 18 k-points, bands at 7 k-points): 41 s on 32 vCPUs (AMD EPYC).", "r²SCAN+rVV10 single point with independent-particle optics, 2 runs (56 atoms, 36 k-points): 55 s (1 k-point for the optics, 74 empty bands) and 11 min (142 empty bands) on 16 vCPUs (AMD EPYC).", "Together these used 3.4 vCPU-hours."]}}